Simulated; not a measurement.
{"formula": "Ti3Ta3Pt2", "space_group": "R32", "property": "plasma frequency and Fermi velocity", "method": {"name": "r²SCAN", "program": "The DFT code and BoltzTraP2 26.3.1", "known_error": "In our tests on 28 metals, its plasma frequencies missed the measured ones by 13% in the median and were mostly too high, most of all in the magnets Fe and FeSn, at 1.7 and 2.6 times the measured."}, "notes": ["BoltzTraP2 interpolated the bands from 462 irreducible k-points. The sums over the Fermi surface are at 300 K, without spin–orbit coupling. The plasma frequency is Drude's, unscreened. All electrons are taken to have one mean free path λ, which isn't calculated. Correlations that make electrons heavier are left out."], "structure": {"cell": {"a": 7.186, "c": 8.823}, "sites": [["Ti", "9d", 0.2473, 0, 0], ["Ta", "9e", 0.7477, 0, 0.5], ["Pt", "6c", 0, 0, 0.2499]], "relaxed_in": "r²SCAN", "starting_structure": "a calculated one from the Open Quantum Materials Database"}, "values": {"plasma_frequency_eV": 3.48, "rms_fermi_velocity_1e5_m_per_s": 3.85, "resistivity_times_mean_free_path_1e-16_ohm_m2": 16.9, "lowest_plasma_frequency_eV": 3.47, "highest_plasma_frequency_eV": 3.48, "resistivity_times_mean_free_path_along_best_axis_1e-16_ohm_m2": 16.8, "resistivity_times_mean_free_path_along_worst_axis_1e-16_ohm_m2": 16.9}, "ground_state": {"method": "r²SCAN", "program": "dft", "energy_above_hull_meV_per_atom": 0, "magnetic_order": "none"}, "notes_on_the_results": {"notes": ["The plasma frequency is 3.48 eV in the ab plane and 3.47 along c, with a root mean square of 3.48. On their own k-mesh, these sums have 0.51 states per eV and atom at the Fermi level.", "The resistivity times λ is 16.9 × 10⁻¹⁶ Ω m² in the ab plane and 16.8 along c, with a harmonic mean of 16.9."]}, "run_times": {"this_property": ["r²SCAN single point with band energies (8 atoms, 500 k-points, bands at 85 k-points): 27 s on 4 vCPUs (AMD EPYC).", "r²SCAN single point with band energies, 4 runs (8 atoms, 500 k-points): from 12 s (bands at 170 k-points) to 18 s (bands at 320 k-points) on 16 vCPUs (AMD EPYC), summing to 59 s.", "BoltzTraP2, band interpolation and Boltzmann transport, 3 runs (8 atoms, 6 bands): from 3 s (85 irreducible k-points) to 3 s (462 irreducible k-points) on 4 vCPUs (Intel Xeon), summing to 9 s.", "Together these used 18 vCPU-minutes."]}}